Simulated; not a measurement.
{"formula": "BiPS4", "space_group": "Ibca", "property": "point defect", "of": {"defect": "N on S's site", "site": ["S", "16f", 0.0707, 0.0046, 0.6646]}, "method": {"name": "r²SCAN+rVV10 supercell at one k-point, searched from several starting structures in PBEsol, corrected for its size, and set against HSE06's band edges", "program": "VASP 6.6.1, with our DFT code for the band edges and the permittivity, and pydefect 0.10.1 for the correction", "known_error": "Twenty-four acceptors' levels were 0.26 eV from measured ones on average, and mostly too deep; formation energies were 0.5 eV off for Schottky and Frenkel pairs, nearly all in halides, and a like calculation of neutral oxygen vacancies was 0.8 eV off."}, "notes": ["N₂ is taken as no richer than at 1000 K and 1 bar, and all else is at 0 K.", "The remaining notes are on the crystal's structure and ground state.", "Without spin–orbit coupling, the gap in r²SCAN+rVV10 of a compound of Pb, Bi or Po can be far wider than the real one, as it is in PbTe and Bi₂Te₃.", "With spin–orbit coupling a gap in r²SCAN+rVV10 is usually too narrow, so it needn't be nearer the real one than the gap without."], "caution": "Some of these results are doubtful; see the notes after them.", "structure": {"cell": {"a": 11.058, "b": 10.6, "c": 19.535}, "sites": [["Bi", "8e", 0, 0.25, 0.1059], ["Bi", "8e", 0, 0.25, 0.3624], ["P", "8c", 0.0366, 0, 0.25], ["P", "8d", 0.25, 0.2814, 0], ["S", "16f", 0.0707, 0.0046, 0.6646], ["S", "16f", 0.0958, 0.1108, 0.4964], ["S", "16f", 0.1409, 0.1584, 0.2578], ["S", "16f", 0.2404, 0.1738, 0.0864]], "relaxed_in": "r²SCAN+rVV10", "starting_structure": "a measured one from the Crystallography Open Database"}, "values": {"host_band_gap_eV": 2.29, "stable_charges": [3, -1], "transition_levels": [{"charges": "+3/-1", "above_valence_band_eV": 0.74, "below_conduction_band_eV": 1.54}], "formation_energy_with_fermi_level_at_valence_band_top_eV": {"+3": 0.24, "+2": 1.46, "-1": 3.21}, "formation_energy_with_fermi_level_in_mid_gap_eV": 2.07, "growth_for_these_energies": {"favours_the_defect": "most", "chemical_potentials_from_elements_at_0_K_eV": {"N": -1.03, "S": -0.35}, "in_equilibrium_with": ["N₂ gas at 1000 K and 1 bar", "solid Bi₂S₃ from the Materials Project", "solid Bi₄(P₂S₆)₃ (structure by analogy)"]}}, "ground_state": {"method": "r²SCAN+rVV10", "program": "our DFT code", "energy_above_hull_meV_per_atom": 0, "magnetic_order": "none"}, "notes_on_the_results": {"notes": ["Charges from +3 to −1 were calculated, in a supercell of 48 atoms whose images lie 10.6 Å apart. There, at one mean-value k-point, away from Γ, VASP relaxed 19 defect structures with PBEsol, and then, with r²SCAN+rVV10, the best at each charge that the defect held. A relaxation stops, often at its first step in the second functional, once it is predicted to gain under 4 meV more in the first or 8 meV in the second, and that gain is counted. One that runs out of steps may have up to 50 meV left. The size correction (after Kumagai and Oba) uses a static permittivity taken as 25 to 96 by axis. In our DFT code's perturbation theory with r²SCAN a polar vibration is too near zero in frequency to fix the permittivity, and that vibration is taken as real and very soft. Of three sites it is on the one that is lowest at a charge of −1, by 0.06 and 0.18 eV in PBEsol. Its other charges were started only there, and on another site its levels may differ. Of the four sites that S has, only three were calculated.", "Aligned by the mean electrostatic potential, HSE06's valence-band top lies 0.38 eV below r²SCAN+rVV10's, and its conduction-band bottom 0.13 eV above r²SCAN+rVV10's, whose gap is 1.78 eV with the supercell's settings. These values leave out spin–orbit coupling, which narrows the ground state's gap by 0.38 eV. Unless it is said below, a deep level stays put while those edges move, so its depth changes by that edge's shift.", "The level (+3/−1) takes more than one electron at once (negative U), and there the charge +2 lies 0.47 eV higher, +1 lies 1.37 eV higher and 0 lies 0.31 eV higher with its hole self-trapped (and its self-interaction taken out).", "At a charge of −1, it has 1 P at 1.62 Å and 2 Bi at 2.29 to 2.35 Å, where S had 1 P at 2.05 Å and 1 Bi at 2.86 Å, and lies 0.6 Å off the site. At a charge of +3, it has 1 P at 1.65 Å, 1 S at 1.71 Å and 1 Bi at 2.58 Å, where S had 1 P at 2.05 Å and 1 Bi at 2.86 Å, and lies 2.2 Å off the site, and 2 S atoms have moved 1.0 to 1.1 Å off their sites, and two S have formed a bond of 2.16 Å.", "The following capture's numbers are only for information, and aren't settled, since one of its two states is never stable. At a charge of 0 the defect can capture an electron from the conduction-band bottom, which frees 1.85 eV. The atoms then move, by 8.0 amu^½ Å in mass-weighted distance, and give 0.74 eV to phonons, so the emission peaks at 1.11 eV. Of that relaxation, 0.22 eV is the correction for the cell's size, mostly for the ions' polarisation beyond it. The motion and its forces are only those within the cell. By the forces that set off that motion, the phonons' mean energy is 30 meV, and so the Huang–Rhys factor is 25. That makes the band 0.35 eV wide at half its height in the cold, and 0.49 eV at 300 K. The two states' parabolas cross 0.41 eV up, which is the classical barrier to capture without light. Any error in HSE06's gap passes into these energies. This capture is at the level (0/−1), 0.44 eV above the valence-band top and 1.85 eV below the conduction-band bottom. That isn't among the levels above, since the state at a charge of 0 misses being stable by 0.31 eV where it comes nearest. In that state the hole traps itself. It is shared by two S, which close from 3.30 to 3.09 Å and hold 40% and 39% of its orbital.", "With the Fermi level at the valence-band top, the formation energy is 3.10 eV at a charge of +1 and 2.78 eV at 0. By these runs those charges are never stable.", "At a charge of +3 it has moved so far that it is really an interstitial beside a vacancy. Only the nearest neighbours are listed, so longer bonds may be left out.", "The remaining notes are on the crystal's structure and ground state.", "An estimate puts this formula's other structure higher. It rests on a stored DFT result in our DFT code's r²SCAN+D4, shifted by a fit to the scale of our DFT code's r²SCAN+rVV10. Only the shift depends on a structure that a learned potential relaxed.", "The ground state's band edges weren't searched for again with spin–orbit coupling, so its gap with that may be too wide."]}, "run_times": {"this_property": ["Our DFT code, r²SCAN single point (48 atoms, 12 k-points): 49 s on 4 vCPUs (AMD EPYC).", "Our DFT code, r²SCAN single point (48 atoms, 32 k-points): 18 s on 16 vCPUs (AMD EPYC).", "Our DFT code, r²SCAN single point with band energies, 4 runs (48 atoms): from 14 s (12 k-points, bands at 4 k-points) to 41 s (12 k-points, bands at 37 k-points) on 16 vCPUs (AMD EPYC), summing to 89 s.", "Our DFT code, HSE06 single point with band energies (48 atoms, 9 k-points, bands at 2 k-points): 4.8 min on 32 vCPUs (AMD EPYC).", "Our DFT code, r²SCAN DFPT Γ-point phonons, permittivity and Born charges with their ground state (48 atoms, 16 k-points, further k-points of its own for the field's response): 6.0 min on 16 vCPUs (AMD EPYC).", "Our DFT code, r²SCAN DFPT Γ-point phonons with their ground state (48 atoms, 72 k-points): 21 min on 16 vCPUs (AMD EPYC).", "pydefect, finite-size charge corrections, 30 runs: 2 to 3 s each on 4 vCPUs (AMD EPYC), summing to 65 s.", "Its runs, timed or not, include those on the perfect crystal, and any on an element, but not those behind its hull of competing phases."]}}